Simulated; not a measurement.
{"formula": "NbSi2", "space_group": "P6_222", "property": "relaxed structure and ground state", "method": {"name": "B3LYP", "program": "dft", "in_general": "The crystal is relaxed with density functional theory in a plane-wave PAW code, using B3LYP, a hybrid functional that was fitted to molecules, with a fifth of exact exchange, with spin. DFT starts from a learned potential's guess (PET-MAD or PET-OMat) where that lies near the starting structure, and from the starting structure too where the guess goes far. A few collinear magnetic orders are tried wherever a moment survives, and the relaxation keeps the starting symmetry unless such an order lowers it. All this is at 0 K, for perfectly ordered crystals, without zero-point energy, spin–orbit coupling, a Hubbard U or long-range dispersion forces. Here r²SCAN relaxes each crystal first and searches its magnetic orders. B3LYP then relaxes it again on a coarser k-mesh, and its energy is corrected to the usual mesh by the change that r²SCAN shows between the two. In HSE06, where we tested it, that leaves an error of about 2 meV per atom in an insulator, and up to 20 in a metal. Where both functionals give a crystal no moments and a gap of over 0.15 eV, and r²SCAN shows that the coarser mesh displaces its structure, that is corrected in the same way."}, "notes": ["B3LYP began from r²SCAN's result, and ran on a coarser k-mesh. Its energy is corrected to the usual mesh by the change that r²SCAN shows between the two, which in a metal leaves it uncertain by 5 to 20 meV per atom."], "values": {"volume_Å3_per_atom": 15.0, "density_g_per_cm3": 5.5, "formation_energy_eV_per_atom": -0.305, "band_gap_eV": 0.0, "magnetic_order": "none"}, "structure": {"cell": {"a": 4.855, "c": 6.615}, "sites": [["Nb", "3c", 0.5, 0, 0], ["Si", "6i", 0.1582, 0.3164, 0]], "relaxed_in": "B3LYP", "starting_structure": "a measured one from the Crystallography Open Database", "before_relaxation": {"space_group": "P6_222", "cell": {"a": 4.797, "c": 6.592}, "sites": [["Nb", "3c", 0.5, 0, 0], ["Si", "6i", 0.1593, 0.3186, 0]]}}, "measured": ["Measured at an unlisted temperature: a = 4.797 Å and c = 6.592 Å (Materials Research Society Symposia Proceedings 646 N4.3.1, 2001; COD 1532204). The relaxed volume is 2.8% larger. In the measured cell, the relaxed fractional coordinates put every atom within 0.01 Å of its measured place."], "notes_on_the_results": {"notes": ["Relaxed NbSi₂: space group P6_222, 9 atoms in the primitive cell, 15.00 Å³ per atom, 5.50 g/cm³", "Neighbours: Nb has 10 Si (4 at 2.63, 4 at 2.77 and 2 at 2.87 Å) and 4 Nb at 3.28 Å. Si has 5 Si (2 at 2.57, 1 at 2.66 and 2 at 2.88 Å) and 5 Nb (2 at 2.63, 2 at 2.77 and 1 at 2.87 Å).", "Formation energy: −0.305 eV per atom, from bcc Nb (space group Im-3m) and Si (space group Fd-3m).", "Magnetism: no moments. No lower state with moments came from a search in r²SCAN, or from a start with high spins in B3LYP.", "r²SCAN had relaxed the crystal to 14.56 Å³ per atom.", "Band gap (B3LYP): none, so it is a metal."]}, "run_times": {"this_calculation": ["r²SCAN single point, 7 runs (9 atoms): from 4 s (108 k-points) to 12 s (968 k-points) on 4 vCPUs (AMD EPYC), summing to 62 s.", "r²SCAN relaxation (9 atoms, 384 k-points, 4 steps): 10 s on 4 vCPUs (AMD EPYC).", "B3LYP single point, 3 runs (9 atoms, 108 k-points): from 35 s to 2.0 min (spin-polarised) on 16 vCPUs, summing to 3.2 min.", "B3LYP relaxation (9 atoms, 108 k-points, 5 steps): 60 s on 16 vCPUs (AMD EPYC).", "Together these used 72 vCPU-minutes."]}}